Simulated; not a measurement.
{"formula": "BaCdOTe", "space_group": "P6_3mc", "property": "spin–orbit splittings at the band edges", "method": {"name": "r²SCAN with spin–orbit coupling", "program": "dft", "known_error": "In our tests on 11 semiconductors with no atom heavier than tellurium, r²SCAN's split-off energies were typically 5% under the measured ones (in Carrier and Wei, arXiv:cond-mat/0403409), while its gaps are usually too narrow, and its spin splittings have had only one test against measurement (Sakano et al., arXiv:1205.3005)."}, "notes": ["The bands, and so the gap, were made self-consistent with spin–orbit coupling, with no atom moved.", "Coordinates of k are in the reciprocal axes of the conventional cell.", "The remaining notes are on the crystal's structure and ground state.", "The gap of an oxide of Zn, Cd, In or tetravalent Sn in r²SCAN+rVV10 is often half the real one.", "With spin–orbit coupling a gap in r²SCAN+rVV10 is usually too narrow, so it needn't be nearer the real one than the gap without."], "values": {"r²SCAN_gap_without_the_coupling_eV": 2.18, "r²SCAN_gap_with_the_coupling_eV": 1.93, "valence_top_at": "Γ", "conduction_bottom_at": "near k = (0.01, 0.01, 0)", "valence_spin_splitting_meV": 0, "valence_spin_splitting_coefficient_α_eV_Å": "under 0.05", "conduction_spin_splitting_meV": 13, "conduction_spin_splitting_coefficient_α_eV_Å": 0.44}, "structure": {"cell": {"a": 4.436, "c": 13.067}, "sites": [["Ba", "2b", "1/3", "2/3", 0], ["Cd", "2a", 0, 0, 0.2062], ["O", "2a", 0, 0, 0.0438], ["Te", "2b", "1/3", "2/3", 0.2957]], "relaxed_in": "r²SCAN+rVV10", "starting_structure": "a calculated one from the Alexandria database"}, "ground_state": {"method": "r²SCAN+rVV10", "program": "dft", "energy_above_hull_meV_per_atom": 0, "magnetic_order": "none"}, "notes_on_the_results": {"notes": ["Without the coupling, neither edge is a threefold level that lies clear of the other bands, so no split-off energy is given.", "Spins at the valence edge: the band's two branches lie within 1 meV of each other. Near Γ they have no splitting that is linear in k, or one with a coefficient under 0.05 eV Å.", "Spins at the conduction edge: the band's two branches lie 13 meV apart. The edge lies 0.015 Å⁻¹ from Γ, where time reversal makes them meet, and 1.9 meV lower than the band there. Near Γ they part by 2αk, with a linear coefficient α of 0.44 eV Å across [0 0 1] and next to nothing along it. The spins circle round the point at right angles to k, in Rashba's pattern. Their component along any one axis makes up at most 50% of their squared length, with each direction of k weighted by its splitting squared. Rashba's pattern makes up 100% of the spins' squared length, with the same weights."]}, "run_times": {"this_property": ["r²SCAN single point, 2 runs (8 atoms): 6 s (50 k-points) and 26 s (243 k-points) on 4 vCPUs.", "r²SCAN single point with band energies, 2 runs (8 atoms, 50 k-points): 5 s (bands at 3 k-points) and 13 s (bands at 48 k-points) on 4 vCPUs (AMD EPYC).", "r²SCAN+SOC single point with band energies (8 atoms, 50 k-points, with a search for the band edges over many further k-points): 14 s on 16 vCPUs (AMD EPYC).", "Together these used 7.1 vCPU-minutes."]}}